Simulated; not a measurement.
{"material": "amorphous SiO₂/largely crystalline HfO₂ with an oxide layer of 50% Dy and 50% Zr, at 10.9×10¹⁴ cations/cm²", "family": "thinner and thicker dipole layers between amorphous silica and largely crystalline hafnia", "design": {"dopant": "Dy", "codopant": "Zr", "share": 50, "cations": 12}, "added_cations_1e14_per_cm2": {"Dy": 5.44, "Zr": 5.44}, "method": "Learned potentials made this structure. NEP89 quenched the two films, and PET-MAD relaxed them, and then, with every mass set to 25 u, melted the middle of the stack at 5000 K, held it at 3200 K for 4.5 ps, cooled it to 1400 K in 9 ps and then to 100 K, and relaxed it. r²SCAN in our DFT code at 500 eV (PAW, Γ point, dipole correction) then relaxed it for up to 12 steps, towards 0.12 eV/Å. Atoms tagged 0 stayed where the potentials put them, and those tagged 2 moved as one body. The undoped stacks' and crystalline oxides' values were calculated beforehand in our DFT code, with the same PAW files. A threshold shift is the vacuum step of a blank, which is the same stack with a layer of HfO₂, less this stack's. The learned potential is poor for open 4f shells, so it melted Y in place of Dy, and only the DFT relaxation tells the two apart. There Dy is trivalent, with its 4f electrons held in the core, so their levels are left out of the gap. The blank's layer has as many cations as this one. What HSE06 adds to the blank is taken from a blank with eight. No cell was tested for whether bonds still join the silica to the hafnia.", "check_against_measurements": "At this dose the method failed its check. With La, Al and Y, mean shifts from the blank were 0.37 V off, where predicting no shift gives 0.29, though the three came out in the measured order. From the stack with no layer, which wasn't the check's zero, they were 0.20 V off. The measured values were interpolated or scaled from other doses, and the other elements and quantities are unchecked at this one. Measured with Dy alone, in other stacks: about −0.25 V from a 1 nm cap, of which an unknown share reached the interface (Van Elshocht et al., Journal of Vacuum Science and Technology B 27, 209, 2009). No measured shift was compared for Zr.", "limits": "There is no silicon channel, gate metal or fixed charge, and the layer was put at the interface by hand. The potentials have no explicit long-range electrostatics. PET-MAD's energies favour large dipoles more than r²SCAN's do, so it probably exaggerates differences between layers. The slab's free faces can set its gap. The melt's height is fixed by an assumed volume for each oxide, which the added thickness mostly repeats.", "note": "This is one small glass. Its step scatters from glass to glass by 0.6 to 1.2 V, depending on the layer, so only the mean of many is a prediction. A state's shares are as our DFT code divides it among the atoms, and another division would give other shares.", "caution": "Some of these results are doubtful; see the notes after them.", "zero_of_the_shifts": "The blank only adds HfO₂ to HfO₂, which should shift nothing, yet its vacuum step lies 0.41 ± 0.05 V from that of the stack with no layer, for an unknown cause. So the zero of these shifts is unsure by about that much, and those from the blank were mostly more negative than the measured ones. This layer's mean shift is negative from the blank and positive from the stack with no layer, so the calculation doesn't show which way it moves a threshold.", "threshold_shift_of_all_cells_V": {"mean": -0.297, "standard_error": 0.068, "cells": 128, "mean_from_the_stack_with_no_layer": 0.113}, "r2SCAN": {"vacuum_step_hafnia_less_silica_eV": -1.384, "slab_gap_eV": 4.377, "highest_filled_state_shares": {"Si": 0.02, "O": 0.95, "Hf": 0.0, "Dy": 0.02, "Zr": 0.01}, "lowest_empty_state_shares": {"Si": 0.0, "O": 0.42, "Hf": 0.36, "Dy": 0.05, "Zr": 0.17}, "threshold_shift_V": -0.131, "largest_force_left_eV_per_angstrom": 0.513, "dopants": {"Dy": {"effective_coordination_number": 5.42, "oxygen_bond_angstrom": 2.265, "share_of_its_oxygens_on_Si": 0.41, "share_of_its_oxygens_on_Hf": 0.48}, "Zr": {"effective_coordination_number": 5.55, "oxygen_bond_angstrom": 2.087, "share_of_its_oxygens_on_Si": 0.38, "share_of_its_oxygens_on_Hf": 0.53}}, "Si_O_Si_bridges": 40, "oxygens_on_one_Si": 16, "O_O_bonds": 0}, "structure_from_the_learned_potentials": {"cell_angstrom": [10.5, 10.5, 31.0], "elements": "Si Si O O O Si O Si Si O O Si O O Si O O O O O O Si O O Si Si Si Si O O O Si O O O O Si O Si O O O O O Si O O O Si O O Si O Si O O Si O O O Si O Si O O O O O Si O Si O Hf O Hf O O O O O O O O O Hf Hf Hf Hf O O O O O O O Hf Hf Hf O O O O O Hf Hf O O O O Hf O Hf O O O Hf O Hf Hf O Hf O O Hf O O O O Hf Hf Hf O Hf O O O O O Hf O Hf O O O Dy O O Zr O Dy O Zr Zr O O O O O Dy Dy O O Zr O Dy O O O Zr Dy O O O O Zr O O", "tags": "110100111011100001001011010000100110001000000011011111000101111100111011111111111121212121222112112221222221222212122122121212212121112121111222111111111111111111111111111111111", "positions_angstrom": [[8.615, 6.837, 12.515], [5.772, 7.588, 9.772], [6.332, 1.3, 5.458], [2.005, 5.277, 13.324], [5.314, 8.679, 8.665], [4.929, 1.329, 6.311], [1.896, 1.326, 14.526], [7.867, 4.185, 10.846], [3.168, 7.959, 15.625], [9.841, 3.925, 7.185], [6.315, 4.178, 11.391], [8.914, 1.356, 11.991], [0.947, 3.528, 11.704], [1.359, 10.039, 5.704], [8.41, 9.022, 7.652], [3.289, 8.158, 5.884], [5.456, 6.79, 6.681], [8.53, 5.555, 11.437], [3.045, 9.826, 7.897], [9.927, 9.384, 7.223], [4.549, 6.676, 10.277], [8.284, 3.799, 7.646], [5.648, 2.922, 13.824], [10.372, 1.191, 11.29], [10.483, 0.13, 6.349], [2.365, 5.019, 14.89], [7.74, 1.018, 6.232], [6.879, 6.454, 7.375], [4.402, 2.863, 6.391], [0.426, 1.409, 7.219], [2.317, 1.492, 10.574], [3.821, 6.833, 6.664], [3.861, 0.31, 5.621], [3.429, 3.332, 12.373], [9.064, 8.159, 11.619], [8.003, 7.577, 7.047], [0.567, 2.962, 7.611], [3.082, 6.84, 8.142], [0.922, 2.285, 10.654], [7.867, 2.301, 7.218], [8.279, 9.181, 9.244], [9.19, 0.723, 5.478], [6.716, 6.516, 8.994], [3.444, 5.372, 6.037], [4.472, 10.071, 8.67], [1.948, 3.514, 7.036], [7.216, 4.834, 13.895], [4.232, 10.349, 10.22], [2.856, 9.693, 6.267], [9.634, 6.465, 13.711], [8.44, 2.849, 11.62], [3.496, 5.805, 9.389], [6.529, 8.407, 10.932], [9.041, 0.567, 15.129], [8.104, 3.951, 9.238], [0.556, 2.949, 9.229], [3.469, 4.04, 6.987], [3.775, 0.496, 12.674], [7.447, 10.14, 7.014], [3.034, 6.304, 15.601], [5.948, 4.313, 12.973], [1.707, 8.519, 15.105], [2.302, 4.412, 11.969], [7.227, 7.336, 13.205], [3.98, 4.497, 8.492], [5.157, 0.792, 7.845], [2.522, 5.257, 10.578], [8.003, 0.112, 11.477], [3.035, 0.175, 11.248], [7.414, 4.981, 6.95], [7.999, 9.107, 10.832], [1.082, 7.11, 17.326], [7.554, 6.591, 21.339], [0.655, 10.391, 19.81], [7.709, 1.206, 21.419], [7.528, 5.132, 19.613], [9.44, 0.137, 21.635], [9.585, 3.736, 18.072], [0.626, 2.712, 20.055], [2.374, 0.12, 21.706], [4.203, 5.065, 19.829], [7.761, 3.272, 15.986], [2.379, 9.642, 25.534], [5.92, 7.956, 21.833], [2.377, 2.958, 24.008], [2.394, 3.938, 20.084], [5.877, 8.207, 24.014], [9.492, 9.202, 19.992], [4.128, 6.804, 23.528], [5.856, 2.704, 21.785], [9.379, 9.638, 25.539], [7.627, 9.326, 23.721], [2.377, 1.582, 25.481], [9.28, 7.957, 21.709], [4.016, 10.483, 19.82], [4.13, 0.293, 25.106], [5.843, 3.484, 15.907], [9.376, 3.894, 20.176], [2.378, 6.832, 25.484], [0.628, 9.325, 23.718], [0.63, 6.805, 23.527], [9.809, 9.642, 14.9], [0.627, 4.076, 23.716], [5.878, 2.959, 24.008], [7.629, 0.291, 25.107], [2.375, 4.39, 25.535], [7.626, 6.806, 23.528], [9.309, 5.429, 21.541], [4.126, 1.554, 23.524], [7.628, 5.542, 25.107], [0.63, 1.554, 23.523], [9.378, 2.958, 24.008], [5.917, 5.389, 21.598], [5.879, 4.387, 25.538], [4.755, 1.494, 15.905], [4.127, 5.542, 25.109], [7.629, 1.554, 23.524], [5.861, 9.303, 20.008], [0.628, 5.541, 25.106], [9.378, 6.829, 25.481], [0.639, 1.261, 21.421], [4.128, 4.076, 23.72], [2.352, 5.44, 21.505], [9.378, 8.208, 24.012], [5.886, 0.169, 21.53], [4.131, 9.328, 23.717], [9.378, 1.578, 25.477], [2.394, 7.938, 21.881], [2.379, 8.208, 24.011], [4.099, 1.291, 21.464], [0.629, 0.293, 25.104], [5.863, 2.924, 17.915], [4.169, 6.54, 21.364], [9.331, 2.673, 21.877], [5.877, 9.636, 25.542], [7.316, 7.769, 19.632], [9.378, 4.388, 25.536], [2.473, 2.691, 21.838], [5.867, 3.907, 20.111], [7.737, 2.551, 19.855], [0.595, 6.557, 21.415], [5.879, 1.576, 25.476], [7.628, 4.076, 23.718], [5.875, 6.827, 25.483], [7.344, 6.586, 17.688], [9.118, 1.27, 13.618], [4.864, 5.444, 13.341], [10.2, 8.035, 16.301], [0.556, 5.237, 19.75], [9.166, 4.672, 14.841], [4.15, 7.966, 19.926], [3.715, 2.041, 13.894], [0.55, 5.247, 17.691], [2.089, 3.989, 18.018], [5.924, 5.444, 16.302], [2.533, 1.073, 17.715], [9.899, 1.484, 16.189], [5.812, 10.286, 18.095], [8.138, 1.952, 17.646], [5.66, 9.705, 15.992], [4.102, 2.544, 19.812], [7.598, 0.447, 15.819], [5.927, 6.732, 14.54], [7.766, 10.345, 19.824], [1.46, 2.318, 16.468], [0.887, 4.579, 15.6], [9.237, 6.144, 16.57], [6.861, 7.908, 16.064], [2.368, 9.173, 20.235], [1.195, 9.981, 13.589], [9.378, 8.758, 17.906], [1.933, 9.587, 11.638], [0.706, 7.901, 19.958], [3.769, 8.743, 16.878], [4.387, 1.285, 18.088], [3.258, 3.698, 15.253], [4.458, 8.199, 14.559]]}, "structure_after_r2SCAN": {"cell_angstrom": [10.5, 10.5, 31.0], "elements": "Si Si O O O Si O Si Si O O Si O O Si O O O O O O Si O O Si Si Si Si O O O Si O O O O Si O Si O O O O O Si O O O Si O O Si O Si O O Si O O O Si O Si O O O O O Si O Si O Hf O Hf O O O O O O O O O Hf Hf Hf Hf O O O O O O O Hf Hf Hf O O O O O Hf Hf O O O O Hf O Hf O O O Hf O Hf Hf O Hf O O Hf O O O O Hf Hf Hf O Hf O O O O O Hf O Hf O O O Dy O O Zr O Dy O Zr Zr O O O O O Dy Dy O O Zr O Dy O O O Zr Dy O O O O Zr O O", "tags": "110100111011100001001011010000100110001000000011011111000101111100111011111111111121212121222112112221222221222212122122121212212121112121111222111111111111111111111111111111111", "positions_angstrom": [[8.589, 6.828, 12.475], [5.745, 7.572, 9.765], [6.332, 1.3, 5.458], [1.98, 5.321, 13.119], [5.314, 8.679, 8.665], [4.929, 1.329, 6.311], [1.621, 1.434, 14.407], [7.858, 4.191, 10.805], [2.988, 7.93, 15.236], [9.841, 3.925, 7.185], [6.279, 4.177, 11.176], [8.863, 1.36, 11.922], [0.877, 3.472, 11.668], [1.359, 10.039, 5.704], [8.41, 9.022, 7.652], [3.289, 8.158, 5.884], [5.456, 6.79, 6.681], [8.563, 5.504, 11.466], [3.045, 9.826, 7.897], [9.927, 9.384, 7.223], [4.526, 6.65, 10.269], [8.284, 3.799, 7.646], [5.497, 2.785, 13.488], [10.317, 1.14, 11.228], [10.483, 0.13, 6.349], [2.349, 4.966, 14.656], [7.74, 1.018, 6.232], [6.879, 6.454, 7.375], [4.402, 2.863, 6.391], [0.426, 1.409, 7.219], [2.251, 1.421, 10.469], [3.821, 6.833, 6.664], [3.861, 0.31, 5.621], [3.352, 3.291, 12.153], [9.023, 8.154, 11.597], [8.003, 7.577, 7.047], [0.567, 2.962, 7.611], [3.082, 6.84, 8.142], [0.881, 2.235, 10.615], [7.867, 2.301, 7.218], [8.279, 9.181, 9.244], [9.19, 0.723, 5.478], [6.716, 6.516, 8.994], [3.444, 5.372, 6.037], [4.472, 10.071, 8.67], [1.948, 3.514, 7.036], [7.021, 4.666, 13.748], [4.237, 10.354, 10.224], [2.856, 9.693, 6.267], [9.578, 6.511, 13.724], [8.401, 2.855, 11.585], [3.471, 5.803, 9.363], [6.492, 8.411, 10.92], [8.879, 0.368, 14.839], [8.104, 3.951, 9.238], [0.556, 2.949, 9.229], [3.469, 4.04, 6.987], [3.381, 0.338, 12.664], [7.447, 10.14, 7.014], [3.007, 6.276, 15.355], [5.779, 4.202, 12.715], [1.556, 8.411, 14.598], [2.234, 4.398, 11.817], [7.15, 7.208, 13.092], [3.98, 4.497, 8.492], [5.157, 0.792, 7.845], [2.398, 5.263, 10.445], [7.94, 0.112, 11.46], [2.909, 0.061, 11.108], [7.414, 4.981, 6.95], [7.959, 9.105, 10.814], [0.988, 7.071, 16.736], [7.506, 6.468, 20.81], [0.538, 10.26, 19.225], [7.671, 1.12, 20.857], [7.48, 5.068, 19.07], [9.339, -0.002, 21.073], [9.695, 3.62, 17.507], [0.576, 2.562, 19.477], [2.29, 0.015, 21.089], [4.124, 4.983, 19.311], [7.665, 2.997, 15.676], [2.312, 9.543, 24.958], [5.823, 7.87, 21.281], [2.31, 2.859, 23.432], [2.331, 3.855, 19.604], [5.81, 8.108, 23.438], [9.4, 9.038, 19.369], [4.06, 6.705, 22.952], [5.776, 2.606, 21.224], [9.312, 9.54, 24.962], [7.56, 9.227, 23.145], [2.31, 1.483, 24.904], [9.243, 7.843, 21.143], [3.967, 10.38, 19.267], [4.062, 0.194, 24.529], [5.793, 3.462, 15.524], [9.316, 3.774, 19.561], [2.311, 6.734, 24.907], [0.56, 9.227, 23.142], [0.563, 6.706, 22.951], [9.672, 9.519, 14.416], [0.56, 3.977, 23.139], [5.81, 2.86, 23.432], [7.562, 0.193, 24.53], [2.308, 4.292, 24.959], [7.559, 6.707, 22.951], [9.241, 5.305, 20.978], [4.059, 1.456, 22.948], [7.561, 5.443, 24.531], [0.563, 1.455, 22.946], [9.311, 2.859, 23.432], [5.858, 5.302, 21.046], [5.812, 4.288, 24.961], [4.601, 1.409, 15.498], [4.06, 5.443, 24.533], [7.562, 1.455, 22.948], [5.771, 9.219, 19.459], [0.561, 5.443, 24.53], [9.311, 6.73, 24.905], [0.542, 1.119, 20.844], [4.061, 3.977, 23.144], [2.292, 5.363, 21.007], [9.311, 8.109, 23.436], [5.854, 0.074, 20.934], [4.064, 9.23, 23.141], [9.311, 1.479, 24.901], [2.33, 7.865, 21.273], [2.312, 8.11, 23.435], [4.019, 1.189, 20.914], [0.562, 0.194, 24.528], [5.688, 2.829, 17.498], [4.106, 6.464, 20.797], [9.275, 2.555, 21.287], [5.81, 9.537, 24.966], [7.293, 7.764, 19.194], [9.311, 4.29, 24.959], [2.39, 2.574, 21.306], [5.794, 3.823, 19.55], [7.642, 2.481, 19.311], [0.524, 6.471, 20.86], [5.812, 1.477, 24.899], [7.561, 3.977, 23.142], [5.808, 6.728, 24.907], [7.393, 6.625, 17.271], [9.105, 1.353, 13.534], [4.744, 5.384, 13.029], [10.078, 7.786, 15.61], [0.51, 5.121, 19.277], [9.028, 4.38, 14.623], [4.122, 7.88, 19.332], [3.476, 2.028, 13.764], [0.541, 5.216, 17.241], [2.06, 3.905, 17.575], [5.9, 5.381, 16.032], [2.321, 0.953, 17.352], [9.566, 1.021, 16.145], [5.781, 10.36, 17.549], [7.608, 1.365, 17.307], [5.413, 9.669, 15.433], [3.986, 2.461, 19.32], [7.353, 0.212, 15.236], [5.728, 6.621, 14.324], [7.776, 10.353, 19.143], [0.939, 2.174, 16.445], [0.866, 4.428, 15.25], [9.162, 5.913, 16.198], [6.574, 7.891, 15.759], [2.28, 9.081, 19.6], [1.114, 10.064, 13.274], [9.145, 8.41, 17.326], [1.79, 9.453, 11.323], [0.634, 7.771, 19.349], [3.506, 8.842, 16.45], [4.172, 1.228, 17.592], [3.377, 3.759, 14.979], [4.28, 8.127, 14.173]]}, "notes_on_the_results": {"known_limit": "Where our DFT code holds a lanthanide's 4f shell in the core, it uses pslibrary's PAW files with an added f projector. That projector was set by agreement with VASP, so a repeat in VASP isn't wholly independent. "}, "run_times": ["melt and quench of 2 cells with the learned potential PET-MAD, 64 runs (177 atoms): 2,281 to 5,021 s each on 4 vCPUs (AMD EPYC, Intel Xeon).", "r²SCAN relaxation in our DFT code, 128 runs (177 atoms): 111 to 1,542 s each on 16 vCPUs (AMD EPYC, Intel Xeon).", "HSE06 single point in our DFT code, 4 runs (177 atoms): 526 to 774 s each on 16 vCPUs (AMD EPYC)."]}